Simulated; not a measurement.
{"formula": "TaCo3", "space_group": "Pm-3m", "property": "optical response and colour of a metal", "method": {"name": "r²SCAN", "program": "dft", "known_error": "In our tests on 21 metals, its reflectance near 633 nm missed the measured one by 4 percentage points in the median, but by 19 to 28 in copper, TiN and AuAl₂, and in an earlier test by 38 in VN."}, "notes": ["The spectrum is that of independent particles, without local fields or spin–orbit coupling. The free electrons' damping isn't calculated, but taken as 0.1 eV. The transitions between bands are smeared by 0.1 eV, and their lifetimes, which would smooth peaks and dips, are left out.", "A reflectance is a flat surface's at normal incidence, and the colour is that of its mirror reflection in daylight. They and ε are means over polarisations. The film is free-standing and has that mean ε, and the sunlight is AM1.5G. The sphere is far smaller than the wavelength, and a value for a range is a mean over photon energy.", "These are the figures of the magnetic order that is given, and can change much with that order. The plasma energy and colour can be far off if the moments are false.", "The lowest plasmon is taken as the first energy at which ε₁ rises through zero with an ε₂ under 2, or under 5 if that zero is sharp. The strongest peak of energy loss can lie far higher. Over 8 eV ε₁ often grazes zero, so the plasmon can be many eV wide, and another zero could have counted. Its energy hasn't been tested against measurement.", "The remaining notes are on the crystal's structure and ground state.", "A real form can lie above another if it is made at high pressure or temperature. DFT can also misrank two forms, as r²SCAN puts rutile above anatase, and hcp Co above bcc.", "r²SCAN puts the magnetic metals Cr, Fe and Co too low in energy beside many of their compounds, so one that has been made can seem unstable, most of all where that element is among its competing phases.", "r²SCAN can give a metal moments that are too large, or that the real one lacks, and can choose the wrong order."], "caution": "The crystal's structure or ground state is in some doubt; see the notes after the results.", "values": {"unscreened_plasma_energy_of_free_electrons_eV": 4.14, "lowest_plasmon_eV": 10.77, "interband_onset_eV": null, "reflectance_percent": {"450 nm": 63, "550 nm": 64, "633 nm": 61, "650 nm": 60}, "permittivity_at_633_nm": {"ε1": 24, "ε2": 43}, "interband_ε2": {"0.5 eV": 21, "0.75 eV": 15, "1 eV": 17, "1.25 eV": 23, "1.5 eV": 29, "2 eV": 45, "3 eV": 32, "5 eV": 8.5}, "colour_CIELAB": {"L*": 83, "a*": -1, "b*": 0, "C*": 1}, "sunlight_absorbed_by_an_opaque_piece_percent": 41, "daylight_through_a_10_nm_film_percent": 8, "absorption_of_a_small_sphere_in_water_um2_per_um3": {"400 to 700 nm": 6.3, "700 to 1350 nm": 2.3}, "mean_interband_ε2_from_800_to_2500_nm": 20}, "structure": {"cell": {"a": 3.619}, "sites": [["Ta", "1a", 0, 0, 0], ["Co", "3c", 0, 0.5, 0.5]], "relaxed_in": "r²SCAN", "starting_structure": "a measured one from the Crystallography Open Database"}, "ground_state": {"method": "r²SCAN", "program": "dft", "energy_above_hull_meV_per_atom": 28, "magnetic_order": "ferromagnetic"}, "notes_on_the_results": {"notes": ["The mean ε₁ first rises through zero at 0.75 eV, but with an ε₂ of 19 that is too damped to count as a plasmon. The lowest zero that is sharp, or has little loss, is the plasmon at 10.77 eV.", "Up to 8 eV, the mean ε₂ of the transitions between bands has a local peak of 47 at 2.1 eV. It is already over 1 at 0.3 eV, the lowest energy that is looked at, so no onset is given. A clear window, in which it stays under 1 just above the plasmon, is looked for only where the plasmon lies under 5 eV.", "Between 0.5 and 5 eV, a small sphere of it in water absorbs with its most prominent peak at 0.78 eV, where its cross-section for each volume is 4.3 μm² per μm³ and ε is 2.8 + 17i. By 5 eV that cross-section has risen further, to 52. The sphere's plasmon needs ε₁ near −3.5 and a small ε₂.", "The remaining notes are on the crystal's structure and ground state.", "Another structure of this formula, a measured one (COD 1538487) in space group R-3m, lies 7 meV per atom below the crystal."]}, "run_times": {"this_property": ["r²SCAN single point with independent-particle optics (4 atoms, 5,488 k-points, 37 empty bands, spin-polarised): 4.3 min on 4 vCPUs (Intel Xeon)."]}}